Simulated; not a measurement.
{"series": "Loss of MeCp from M(MeCp)(C2H4)2 as a radical, in the gas", "what_changes": "the central atom, M", "about": "These values are gathered from the members' own records, and the series may have further members that aren't given here. A pair of members is compared in the methods that have both. The methods disagree on it if two put it in opposite orders, each by more than any stated margin, and it's otherwise too close to tell if one is within that margin. Signs are counted likewise. A percentage is null where the mean size is within the margin. Agreement between methods doesn't show that they're right.", "quantities": [{"quantity": "the reaction's enthalpy at 298 K, in kJ/mol", "methods_and_checks": ["Single points, in Gaussian bases, on PBE0-D3(BJ) structures, with shared vibrational and spin–orbit terms. CCSD(T) is in a triple-zeta basis, with MP2's correction to quadruple zeta. A member may never have been made. The check that follows covers only the members that are marked as within it. On 30 measured transition metals' bond enthalpies (nearly all to F, Cl or methyl, and none of them to Zr or Hf), ωB97M-V is off by a mean of 18 kJ/mol (4.8%), and passes the marks that were set beforehand."], "members": [{"member": "Co(MeCp)(C2H4)2", "note": "ωB97M-V's reaction energy is 77 kJ/mol below CCSD(T)'s 366 (both electronic), so the main value is unsure. In ωB97M-V, Co(C2H4)2 is a mixture of spins (⟨S²⟩ is 0.91, against 0.75 for a pure doublet), and its energy isn't corrected for that. CCSD(T) is unsure for Co(MeCp)(C2H4)2, whose T1 diagnostic is 0.041. The DFT code warned of Co(C2H4)2 in CCSD(T) (failed full ci check), so that method's value is less sure. Its own record has more doubts.", "ωB97M-V": 267.6, "PBE0-D3(BJ)": 258.2, "r²SCAN-D4": 287.3, "ωB97M(2)": 409.8, "CCSD(T)": 345.0}, {"member": "Rh(MeCp)(C2H4)2", "note": "ωB97M-V's reaction energy is 44 kJ/mol below CCSD(T)'s 385 (both electronic), so the main value is unsure. Its own record has more doubts.", "ωB97M-V": 322.9, "PBE0-D3(BJ)": 323.3, "r²SCAN-D4": 328.8, "ωB97M(2)": 382.9, "CCSD(T)": 366.5}, {"member": "Ir(MeCp)(C2H4)2", "note": "The reaction energy by ωB97M(2) lies 49 kJ/mol outside the range of ωB97M-V, PBE0-D3(BJ) and r²SCAN-D4. Either side may be wrong, as where one determinant describes a species badly.", "ωB97M-V": 347.5, "PBE0-D3(BJ)": 347.0, "r²SCAN-D4": 328.9, "ωB97M(2)": 396.4, "CCSD(T)": 369.3}], "agreement": {"margin": 4.0, "all methods": {"on_each_member's_sign": {"agree": 3, "disagree": 0}, "on_each_pair's_order": {"agree": 0, "disagree": 2, "too_close_to_tell": 1}}, "PBE0-D3(BJ) against ωB97M-V": {"on_each_member's_sign": {"agree": 3, "disagree": 0}, "on_each_pair's_order": {"agree": 3, "disagree": 0}, "mean_difference": -3.17, "mean_absolute_difference_as_percent_of_the_mean_size": 1.1, "mean_absolute_difference_in_changes_between_members_as_percent_of_their_mean_size": 12.3}, "r²SCAN-D4 against ωB97M-V": {"on_each_member's_sign": {"agree": 3, "disagree": 0}, "on_each_pair's_order": {"agree": 2, "disagree": 0, "too_close_to_tell": 1}, "mean_difference": 2.33, "mean_absolute_difference_as_percent_of_the_mean_size": 4.7, "mean_absolute_difference_in_changes_between_members_as_percent_of_their_mean_size": 47.9}, "ωB97M(2) against ωB97M-V": {"on_each_member's_sign": {"agree": 3, "disagree": 0}, "on_each_pair's_order": {"agree": 1, "disagree": 2}, "mean_difference": 83.7, "mean_absolute_difference_as_percent_of_the_mean_size": 26.8, "mean_absolute_difference_in_changes_between_members_as_percent_of_their_mean_size": 116.8}, "CCSD(T) against ωB97M-V": {"on_each_member's_sign": {"agree": 3, "disagree": 0}, "on_each_pair's_order": {"agree": 2, "disagree": 0, "too_close_to_tell": 1}, "mean_difference": 47.6, "mean_absolute_difference_as_percent_of_the_mean_size": 15.2, "mean_absolute_difference_in_changes_between_members_as_percent_of_their_mean_size": 69.6}}}]}